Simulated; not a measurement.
{"formula": "V2AlC", "space_group": "P6_3/mmc", "property": "a calculation that gave no result", "of": "the optical frequencies, with the atoms that move in each", "method": {"name": "lattice dynamics at Γ, starting from the crystal as relaxed in r²SCAN0", "program": "our DFT code", "in_general": "The harmonic frequencies at the zone centre of the primitive cell are calculated in the ground state's own method and magnetic order, for a metal or an insulator. They leave out the longitudinal shift, anharmonicity and the rest of the zone, so they can't show that a crystal is stable. Against 15 or more crystals' measurements, r²SCAN's and HSE06's highest frequency was typically 2 or 3% off, more if soft. Our DFT code gives the force constants, or VASP the forces on displaced atoms, from which our own scripts take them. The scripts impose the crystal's symmetry and the acoustic sum rule, and find the modes."}, "notes": ["Its times may leave out other runs that it had begun."], "structure": {"cell": {"a": 2.859, "c": 13.004}, "sites": [["V", "4f", "1/3", "2/3", 0.585], ["Al", "2c", "1/3", "2/3", 0.25], ["C", "2a", 0, 0, 0]], "relaxed_in": "r²SCAN0", "starting_structure": "a calculated one from the Materials Project"}, "notes_on_the_results": {"notes": ["It stopped with an error."]}, "run_times": {"this_calculation": ["Our DFT code, r²SCAN0 finite-difference Γ-point phonons with their ground state, stopped by an error (8 atoms, 1,156 k-points): 47 min on 32 vCPUs (Intel Xeon)."]}}